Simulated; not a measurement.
{"formula": "SrGa6", "space_group": "P4/mmm", "property": "optical response and colour of a metal", "method": {"name": "r²SCAN", "program": "dft", "known_error": "In our tests on 21 metals, its reflectance near 633 nm missed the measured one by 4 percentage points in the median, but by 19 to 28 in copper, TiN and AuAl₂, and in an earlier test by 38 in VN."}, "notes": ["The spectrum is that of independent particles, without local fields or spin–orbit coupling. The free electrons' damping isn't calculated, but taken as 0.1 eV. The transitions between bands are smeared by 0.1 eV, and their lifetimes, which would smooth peaks and dips, are left out.", "A reflectance is a flat surface's at normal incidence, and the colour is that of its mirror reflection in daylight. They and ε are means over polarisations. The film is free-standing and has that mean ε, and the sunlight is AM1.5G. The sphere is far smaller than the wavelength, and a value for a range is a mean over photon energy. The dip is the lowest clear local minimum from 390 to 750 nm, and its place is only rough.", "The lowest plasmon is taken as the first energy at which ε₁ rises through zero with an ε₂ under 2, or under 5 if that zero is sharp. The strongest peak of energy loss can lie far higher. Over 8 eV ε₁ often grazes zero, so the plasmon can be many eV wide, and another zero could have counted. Its energy hasn't been tested against measurement."], "values": {"unscreened_plasma_energy_of_free_electrons_eV": 5.19, "least_unscreened_plasma_energy_over_polarisations_eV": 3.03, "polarisation_of_plasmon_and_onset": "across c", "lowest_plasmon_eV": 13.24, "interband_onset_eV": null, "reflectance_percent": {"450 nm": 61, "550 nm": 64, "633 nm": 64, "650 nm": 64}, "permittivity_at_633_nm": {"ε1": -3.7, "ε2": 31}, "dip_in_reflectance": {"wavelength_nm": 480, "reflectance_percent": 58}, "interband_ε2": {"0.5 eV": 24, "0.75 eV": 23, "1 eV": 21, "1.25 eV": 30, "1.5 eV": 38, "2 eV": 30, "3 eV": 23, "5 eV": 5.3}, "plasmonic_quality_−ε1/ε2_at_633_nm": 0.12, "colour_CIELAB": {"L*": 84, "a*": 1, "b*": 3, "C*": 3}, "sunlight_absorbed_by_an_opaque_piece_percent": 37, "daylight_through_a_10_nm_film_percent": 17, "width_of_hyperbolic_range_eV": 0.0, "absorption_of_a_small_sphere_in_water_um2_per_um3": {"400 to 700 nm": 11, "700 to 1350 nm": 3.5}, "mean_interband_ε2_from_800_to_2500_nm": 28}, "structure": {"cell": {"a": 4.341, "c": 7.754}, "sites": [["Sr", "1a", 0, 0, 0], ["Ga", "2h", 0.5, 0.5, 0.1639], ["Ga", "4i", 0, 0.5, 0.342]], "relaxed_in": "r²SCAN", "starting_structure": "a calculated one, made by putting other elements into a structure from the Materials Project or the Crystallography Open Database and relaxing it with the learned potential PET-OMat"}, "ground_state": {"method": "r²SCAN", "program": "dft", "energy_above_hull_meV_per_atom": 43, "magnetic_order": "none"}, "notes_on_the_results": {"notes": ["The free electrons' plasma energy is 5.19 eV (6.0 across c and 3.0 along c). The plasmon is given for light polarised across c, where the crystal conducts best. That polarisation's ε₁ first rises through zero at 1.09 eV, but with an ε₂ of 29 that is too damped to count as a plasmon. The lowest zero that is sharp, or has little loss, is the plasmon at 13.24 eV.", "Up to 8 eV, the mean ε₂ of the transitions between bands has local peaks of 28 at 0.6 eV and 39 at 1.5 eV. For light polarised across c, the ε₂ of the transitions between bands is already over 1 at 0.3 eV, the lowest energy that is looked at, so no onset is given. A clear window, in which it stays under 1 just above the plasmon, is looked for only where the plasmon lies under 5 eV.", "At 633 nm, by axis, ε is −11 + 30i across c and 12 + 31i along c. Depending on the polarisation, it reflects 67% across c and 57% along c, a contrast of 11 points by the unrounded values.", "The absorption of a small sphere of it in water has no strong, clear peak between 0.5 and 5 eV, but rises to 78 μm² per μm³ by 5 eV. The sphere's plasmon needs ε₁ near −3.5 and a small ε₂.", "From 1.46 eV to 2.89 eV, ε₁ is negative for one polarisation and positive for another, and that is the widest of several such stretches. But to count as hyperbolic it has to be larger in size than ε₂ in both, and no such range is 0.05 eV wide. Within that stretch it comes nearest at 1.96 eV, where ε is −11 + 30i across c and 12 + 31i along c.", "The remaining notes are on the crystal's structure and ground state.", "The crystal's relaxation began in space group P4/nbm with 14 atoms in the primitive cell, and ended within 0.03 Å of the higher symmetry of space group P4/mmm."]}, "run_times": {"this_property": ["r²SCAN single point with independent-particle optics (7 atoms, 392 k-points, 196-point k-mesh for the optics, 93 bands, k·p interpolation between the k-points): 62 s on 4 vCPUs (Intel Xeon)."]}}